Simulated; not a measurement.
{"material": "amorphous Ge₂₅Te₄₀Se₃₅", "nominal_atomic_percent": {"Ge": 25.0, "Se": 35.0, "Te": 40.0}, "how_its_cells_were_made": "A learned potential (a NEP) cooled 6 melts of about 100 atoms (starting temperature 1200 K) at 0.7 K/ps, under 0.3 GPa, and another, PET-MAD, annealed them. VASP, in r²SCAN+rVV10 without spin, then relaxed each glass's atoms and volume at 0 K. The melts were cooled under a load, which was chosen to bring six trial glasses near their measured densities. So fast a quench leaves more disorder than a real glass has, and the composition may really crystallise or unmix.", "cell": "Number 1 of 6. One cell's values scatter about the glass's.", "atoms_in_the_cell": {"Ge": 25, "Se": 35, "Te": 40}, "structure": {"method": "A learned potential's quench, last relaxed in r²SCAN+rVV10 by our DFT code.", "cubic_cell_side_angstrom": 14.929, "positions_angstrom": {"Ge": [[13.94, 10.21, 10.91], [12.57, 0.35, 7.84], [8.63, 3.83, 2.59], [2.18, 3.05, 5.97], [14.65, 1.81, 4.82], [10.91, 10.86, 13.0], [5.74, 1.56, 2.47], [1.4, 11.6, 1.74], [1.1, 5.8, 0.63], [4.81, 1.0, 6.17], [11.63, 13.01, 5.4], [4.35, 13.8, 12.26], [1.41, 8.34, 3.05], [1.24, 8.18, 6.57], [12.55, 1.89, 11.06], [11.06, 2.13, 4.82], [8.26, 8.11, 13.34], [5.7, 13.3, 3.5], [3.13, 14.21, 0.9], [2.75, 11.14, 5.11], [14.81, 3.54, 13.37], [2.26, 5.84, 8.33], [2.78, 5.33, 12.24], [11.74, 12.4, 9.42], [1.58, 11.84, 10.94]], "Se": [[0.18, 7.03, 8.36], [9.92, 11.64, 11.0], [12.89, 10.23, 8.8], [6.7, 0.62, 4.5], [1.91, 10.38, 7.21], [1.27, 9.52, 10.62], [12.61, 4.2, 10.56], [3.43, 0.91, 2.63], [12.16, 2.98, 2.89], [3.18, 11.79, 12.68], [0.58, 3.98, 4.47], [13.63, 13.58, 6.54], [14.06, 0.73, 9.59], [2.41, 6.23, 2.56], [7.93, 12.15, 3.95], [1.8, 3.51, 8.26], [14.29, 12.48, 11.6], [6.54, 1.24, 8.08], [2.37, 13.07, 9.06], [8.98, 8.48, 11.16], [6.4, 12.59, 9.57], [10.16, 14.85, 4.93], [4.37, 3.3, 5.26], [4.04, 0.47, 14.01], [1.47, 3.48, 0.22], [3.48, 9.27, 3.82], [1.83, 7.05, 13.63], [3.19, 6.8, 6.35], [1.06, 3.95, 11.34], [9.37, 9.88, 14.55], [14.67, 8.21, 4.72], [1.47, 0.74, 5.97], [12.82, 2.4, 6.46], [0.91, 12.17, 4.02], [4.52, 12.63, 5.63]], "Te": [[11.36, 7.33, 9.15], [9.65, 6.17, 1.94], [12.86, 5.25, 13.52], [6.88, 13.18, 12.02], [6.78, 9.19, 1.65], [7.69, 12.29, 6.5], [5.73, 8.75, 13.03], [0.59, 13.71, 0.46], [7.07, 0.72, 0.38], [9.34, 9.32, 4.21], [0.17, 9.42, 1.02], [10.29, 12.78, 1.68], [4.64, 3.83, 13.34], [13.66, 0.91, 2.59], [13.73, 1.21, 13.29], [5.46, 10.26, 9.14], [5.53, 3.27, 9.23], [12.68, 8.96, 12.77], [7.51, 6.77, 9.65], [7.53, 8.97, 7.86], [6.9, 4.15, 11.86], [9.05, 5.72, 14.13], [4.02, 11.8, 1.41], [9.48, 1.6, 1.46], [2.95, 0.16, 10.48], [8.93, 3.5, 5.25], [10.03, 4.97, 9.81], [9.79, 6.72, 5.24], [10.26, 0.71, 11.06], [12.21, 11.59, 3.3], [13.53, 6.09, 1.2], [6.72, 8.45, 4.33], [10.3, 11.45, 7.11], [12.2, 6.6, 6.63], [3.86, 6.58, 10.26], [6.08, 4.14, 2.31], [4.62, 7.88, 0.45], [6.27, 5.17, 7.45], [11.77, 13.0, 14.31], [10.01, 0.64, 8.3]]}}, "density": {"method": "The volume that VASP's r²SCAN+rVV10 gave after the learned potential's quench.", "known_error": "It was about 4% under the measured density in 32 chalcogenide glasses and films.", "g_per_cm3": 4.83}, "thermal_conductivity": {"method": "Calculated by the harmonic theory of Allen and Feldman, in r²SCAN+rVV10 without spin, by our plane-wave PAW DFT code. That relaxed the cell's atoms again at its volume, to 0.003 eV/Å, and found its force constants by perturbation theory, at 300 eV and Γ. They were interpolated to 4×4×4 wavevectors, with the long-ranged forces of the Born charges. A mode's diffusivity sums its couplings to the others by the heat flux, and we gave that sum's delta function a Gaussian's standard deviation of 0.32 meV, which is four spacings of the lower half of the modes. The modes have Bose–Einstein statistics, and the structure is frozen at every temperature. Anharmonicity, the long free paths of sound waves, any electrons' heat and a film's interfaces are left out.", "known_error": "It usually reads low, and it failed its check on changes. For about 35 chalcogenide glasses and films at room temperature, it gave a median of about 0.75 of the measured value, and 0.6 to 1.15 for eight in ten. Most bulk selenides read about 0.7, as did Ge₂Sb₂Te₅, the best-measured film, while one laboratory's films and two Te-rich glasses mostly read high. It followed the changes among bulk Ge–Ga–Se glasses, but among like tellurides it did worse than assuming none. Other temperatures are unchecked, and many such glasses soften or crystallise below 600 K.", "at_300_k_w_per_m_k": 0.119, "along_x_y_and_z_at_300_k_w_per_m_k": [0.114, 0.116, 0.127], "by_temperature_w_per_m_k": {"100 K": 0.11, "150 K": 0.115, "200 K": 0.117, "250 K": 0.118, "300 K": 0.119, "400 K": 0.12, "500 K": 0.12, "600 K": 0.12}}, "dielectric_response": {"method": "Perturbation theory in r²SCAN+rVV10 by our DFT code, on one shifted k-point, with the ions' part from the harmonic modes at Γ. One soft mode can dominate that part in a cell.", "known_error": "These weren't checked against measurements, and defect levels in a quenched cell's gap can inflate them. In 99 chalcogenide cells the electronic constant was a median 6% above that of a method in VASP, and the static one 9%. In this cell, the program warned that the k-points may be too few for this response.", "electronic_dielectric_constant": 10.5, "static_dielectric_constant": 16.2, "mean_born_charges_e": {"Ge": 2.35, "Se": -1.55, "Te": -0.11}}, "run_times": ["r²SCAN+rVV10 relaxation, perturbation theory with a field and Allen–Feldman sums in our DFT code (100 atoms): 2,691 s on 16 vCPUs (AMD EPYC)."]}